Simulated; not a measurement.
{"formula": "MgAl2O4", "space_group": "Fd-3m", "property": "the optical frequencies, with the atoms that move in each", "method": {"name": "lattice dynamics at Γ, starting from the crystal as relaxed in vdW-DF3-opt2", "program": "VASP 6.6.1", "run_in": "vdW-DF3-opt2", "as_run": ["VASP calculated the vibrations at Γ from displacements in vdW-DF3-opt2, for the relaxed crystal."], "in_general": "The harmonic frequencies at the zone centre of the primitive cell are calculated in the ground state's own method and magnetic order, for a metal or an insulator. They leave out the longitudinal shift, anharmonicity and the rest of the zone, so they can't show that a crystal is stable. Against 15 or more crystals' measurements, r²SCAN's and HSE06's highest frequency was typically 2 or 3% off, more if soft. Our DFT code gives the force constants, or VASP the forces on displaced atoms, from which our own scripts take them. The scripts impose the crystal's symmetry and the acoustic sum rule, and find the modes."}, "notes": ["VASP calculated the vibrations at Γ from displacements in vdW-DF3-opt2, for the relaxed crystal."], "values": {"lowest_optical_vibration_at_Γ_in_cm⁻¹": 254, "highest_vibration_at_Γ_without_the_longitudinal_shift_in_cm⁻¹": 745}, "structure": {"origin_choice": 2, "cell": {"a": 8.124}, "sites": [["Mg", "8a", 0.125, 0.125, 0.125], ["Al", "16d", 0.5, 0.5, 0.5], ["O", "32e", 0.2635, 0.2635, 0.2635]], "relaxed_in": "vdW-DF3-opt2", "starting_structure": "a measured one from the Crystallography Open Database"}, "notes_on_the_results": {"notes": ["Optical vibrations at Γ in cm⁻¹, each with the element that has the largest share of its kinetic energy: 254 (×3, 79% Al), 299 (×3, 51% Mg), 307 (×3, 70% Mg), 338 (×3, 100% O), 386 (×2, 100% Al), 399 (×2, 100% O), 450 (×3, 79% O), 470 (×3, 52% Al), 544 (×3, 77% O), 568 (×3, 46% Al), 585 (×2, 100% O), 646 (100% Al), 650 (×3, 93% O), 659 (×3, 60% O), 731 (100% O), 745 (100% O). In a polar crystal these are the transverse frequencies.", "Each element's frequency in cm⁻¹, if one of its atoms moved in every primitive cell, all in step, with the other atoms held, as a root mean square over sites and directions: Mg 393, Al 442 and O 513. The root mean square of all the frequencies at Γ, with the three acoustic ones as zero, is 478 cm⁻¹."]}, "run_times": {"this_calculation": ["VASP, vdW-DF3-opt2 forces in one displaced cell for Γ phonons, 4 runs (14 atoms, 4×4×4 k-mesh): 87 s to 1.7 min each on 16 vCPUs (AMD EPYC), summing to 6.5 min."]}}